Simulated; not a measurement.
{"formula": "CoInCl6", "space_group": "C2", "property": "band gap", "method": {"name": "HSE06, without phonons or spin–orbit coupling, but for the values that name the coupling", "program": "dft", "known_error": "In our tests on eight compounds of Cr, Fe, Co or Ni without moments, HSE06's gap was always wider than the measured one, by 0.5 to 2.3 eV, about as much as it lay above plain r²SCAN's."}, "notes": ["If this gap lies between the filled and the empty d levels of Co, HSE06 may overstate it, since in pyrite it sets such levels over 1 eV farther apart than GW does (Zhang and Jiang, 2021, Front. Chem. 9, 747972).", "Coordinates of k are in the reciprocal axes of the conventional cell."], "values": {"band_gap_eV": 3.45, "gap_type": "indirect", "valence_top_at": "zone-boundary point k = (0, 1, 0)", "conduction_bottom_at": "zone-boundary point k = (0, 1, 0.5)", "least_direct_gap_eV": 3.63, "least_direct_gap_at": "zone-boundary point k = (0.5, 0.5, −0.5)", "band_gap_with_spin_orbit_eV": 3.44}, "structure": {"cell": {"a": 6.122, "b": 10.575, "c": 6.083, "beta": 109.16}, "sites": [["Co", "2a", 0, 0, 0], ["In", "2a", 0, 0.3331, 0], ["Cl", "4c", 0.221, 0.1506, 0.2352], ["Cl", "4c", 0.2251, 0.9987, 0.7708], ["Cl", "4c", 0.2275, 0.851, 0.2334]], "relaxed_in": "r²SCAN+U+rVV10 (U = 2.3 eV on Co)", "starting_structure": "a calculated one from the Open Quantum Materials Database"}, "ground_state": {"method": "r²SCAN+U+rVV10", "program": "dft", "energy_above_hull_meV_per_atom": 58, "band_gap_eV": 2.32, "magnetic_order": "none"}, "notes_on_the_results": {"notes": ["The gap with spin–orbit coupling is HSE06's, less the 0.01 eV that the coupling takes from the gap in r²SCAN on this structure."]}, "run_times": {"this_property": ["HSE06 single point with band energies (8 atoms, 60 k-points, bands at 6 k-points): 24 s on 16 vCPUs (Intel Xeon).", "r²SCAN single point, 2 runs (8 atoms): 10 s (60 k-points) and 23 s (6×6×6 k-mesh) on 4 vCPUs (Intel Xeon).", "r²SCAN single point with band energies, 2 runs (8 atoms, 60 k-points): 25 s (bands at 23 k-points) and 44 s (bands at 94 k-points) on 4 vCPUs (Intel Xeon).", "r²SCAN+SOC single point with band energies (8 atoms, 60 k-points, with a search for the band edges over many further k-points): 40 s on 16 vCPUs (Intel Xeon).", "Together these used 24 vCPU-minutes.", "Of these, the runs added for a hybrid functional (methods run: HSE06) used 6.4 vCPU-minutes.", "Of these, the runs added for a study of the band edges with spin–orbit coupling (methods run: r²SCAN, r²SCAN+SOC) used 17 vCPU-minutes.", "A calculation may also rest on runs that weren't added for it."]}}